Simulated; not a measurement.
{"formula": "IrSn2", "space_group": "Fm-3m", "property": "relaxed structure and ground state", "method": {"name": "optB86b-vdW", "program": "VASP 6.6.1", "in_general": "The crystal is relaxed with density functional theory in VASP, a plane-wave PAW code, using optB86b-vdW, a nonlocal van der Waals functional, with spin. DFT starts from a learned potential's guess (PET-MAD or PET-OMat) where that lies near the starting structure, and from the starting structure too where the guess goes far. A few collinear magnetic orders are tried wherever a moment survives, and the relaxation keeps the starting symmetry unless such an order lowers it. All this is at 0 K, for perfectly ordered crystals, without zero-point energy, spin–orbit coupling or a Hubbard U. VASP gives the energies, forces and stresses, and our own optimiser moves the atoms and the cell, with the stress corrected for the finite cutoff."}, "values": {"volume_Å3_per_atom": 21.77, "density_g_per_cm3": 10.92, "formation_energy_eV_per_atom": -0.259, "band_gap_eV": 0.0, "magnetic_order": "none"}, "structure": {"cell": {"a": 6.393}, "sites": [["Ir", "4a", 0, 0, 0], ["Sn", "8c", 0.25, 0.25, 0.25]], "relaxed_in": "optB86b-vdW", "starting_structure": "a measured one from the Crystallography Open Database", "before_relaxation": {"space_group": "Fm-3m", "cell": {"a": 6.338}, "sites": [["Ir", "4a", 0, 0, 0], ["Sn", "8c", 0.25, 0.25, 0.25]]}}, "measured": ["Measured at an unlisted temperature: a = 6.338 Å (Wyckoff, Crystal Structures, volume 1, 1963; COD 9009019). The relaxed volume is 2.6% larger."], "notes_on_the_results": {"notes": ["Relaxed IrSn₂: space group Fm-3m, 3 atoms in the primitive cell, 21.77 Å³ per atom, 10.92 g/cm³", "Neighbours: Ir has 8 Sn at 2.77 Å [cube]. Sn has 4 Ir at 2.77 Å and 6 Sn at 3.20 Å.", "Formation energy: −0.259 eV per atom, from fcc Ir (space group Fm-3m) and white Sn (space group I4_1/amd; optB86b-vdW puts this form 23 meV per atom lower than grey Sn).", "Magnetism: no moments. No lower state came from starting with parallel spins.", "Band gap (optB86b-vdW): none, so it is a metal. The density of states at the Fermi level, averaged over about 0.1 eV, is 0.49 per eV per atom."]}, "run_times": {"this_calculation": ["VASP, optB86b-vdW single point, 3 runs (3 atoms, light settings): from 16 s (7×7×7 k-mesh) to 26 s (7×7×7 k-mesh, spin-polarised) on 16 vCPUs, summing to 61 s.", "The learned potential PET-OMat, finite-difference Hessian to precondition DFT's relaxation, 2 runs (3 atoms): 7 to 8 s each on 4 vCPUs (Intel Xeon).", "VASP, optB86b-vdW relaxation, 2 runs (3 atoms, 3 steps): 50 s (7×7×7 k-mesh) and 1.9 min (12×12×12 k-mesh) on 16 vCPUs (Intel Xeon).", "VASP, optB86b-vdW single point with band energies (3 atoms, 9×9×9 k-mesh, bands at 72 k-points): 41 s on 16 vCPUs (Intel Xeon).", "Together these used 71 vCPU-minutes."]}}